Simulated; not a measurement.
{"material": "amorphous Hf₇₀Ta₃₀ oxide", "family": "amorphous high-κ oxides", "design": {"base": "Hf", "second": "Ta", "second_percent": 30, "third": null, "third_percent": 0, "fourth": null, "fourth_percent": 0, "nitrogen": 0}, "nominal_atomic_percent": {"Hf": 22.22, "O": 68.25, "Ta": 9.52}, "method": "The learned potential PET-MAD-S 1.6 cooled 6 melts of about 104 atoms (starting temperature 4400 to 4500 K) at 96 to 99 K/ps, with its pressure corrected to DFT's, to 45% of their starting temperature, and then to 300 K in a few ps. r²SCAN+rVV10 then relaxed each glass's atoms and volume at 0 K. Springs kept the hot anions from pairing. So fast a quench leaves more disorder than a real glass has, and the composition may really crystallise or unmix. VASP then calculated the cells in r²SCAN+rVV10 at one k-point, without spin. A learned potential proposes how the ions follow a strain or a field, and directions in which it slides are pinned. That can leave one cell's modulus a fifth too high. The moduli are Voigt's averages, an upper bound. Neighbours are counted within 1.32 times the cation's usual distance to its three nearest anions, and their means are over the cations. The mean bond length averages each kind of bond's median. The formation energy is from the elements' crystals and molecules, with no correction. The electrons' responses are plain r²SCAN's. The spectrum is of independent electrons on a finer mesh, with the empty bands raised by HSE06's shift. Tauc's line is fitted where α is 30,000 to 200,000 per cm, and no gap is given where it ends well below the cells' lowest transitions. The index is at 633 nm, from ε∞ in a finite field, with that spectrum's dispersion.", "check_against_measurements": {"summary": "Against measurements on dense films and bulk glasses of oxides and oxynitrides, this method's mean error, and its root-mean-square error in a change, were: density 1% low and 5% (45 cases); Young's modulus 18% low and 21% (29 cases); index 1% high and 3% (34 cases); dielectric constant κ 3% low and 37% (76 cases); Tauc gap 13% low and 23% (31 cases, and 1 with no value). Over amorphous materials of all sorts, they were 1% high and 2% for 50 bond lengths, and 1% high and 13% for 53 coordination numbers. No formation energy or thermal conductivity was compared.", "properties": {"density": {"bar": "met", "least_change_taken_as_resolved": "12%"}, "Young's modulus": {"bar": "missed, with an error in a change of 21% (23% among films), against a bar of 11% and 64% for predicting no change", "least_change_taken_as_resolved": "26%"}, "refractive index": {"bar": "missed, with an error in a change of 4.1% among films, against a bar of 3.5% and 19% for predicting no change", "least_change_taken_as_resolved": "7%"}, "dielectric constant κ": {"bar": "missed, with an error in a change of 37% (45% among films), against a bar of 15% and 90% for predicting no change", "least_change_taken_as_resolved": "57%"}, "Tauc gap": {"bar": "missed, with an error in a change of 23%, against a bar of 9% and 39% for predicting no change", "least_change_taken_as_resolved": "26%"}, "mean bond length": {"bar": "missed, with an error in a change of 2.7% among films, against a bar of 2% and 22% for predicting no change", "least_change_taken_as_resolved": "4%"}, "mean coordination number": {"bar": "missed, with an error in a change of 13% (15% among films), against a bar of 10% and 69% for predicting no change", "least_change_taken_as_resolved": "17%"}}}, "density_g_per_cm3": {"mean": 8.831, "standard_error": 0.102, "cells": 6}, "youngs_modulus_gpa": {"mean": 132.597, "standard_error": 4.372, "cells": 5}, "refractive_index": {"mean": 2.085, "standard_error": 0.01, "cells": 4}, "static_dielectric_constant": {"mean": 18.264, "standard_error": 0.598, "cells": 4}, "tauc_gap_ev": {"mean": 4.898, "standard_error": 0.045, "cells": 4}, "mean_coordination": {"mean": 6.213, "standard_error": 0.072, "cells": 6}, "mean_bond_length_angstrom": {"mean": 2.067, "standard_error": 0.005, "cells": 6}, "formation_energy_ev_per_atom": {"mean": -3.477, "standard_error": 0.005, "cells": 6}, "neighbours": {"Hf": {"O": {"number": 6.365, "median_distance_angstrom": 2.106}}, "O": {"Hf": {"number": 2.057, "median_distance_angstrom": 2.106}, "Ta": {"number": 0.83, "median_distance_angstrom": 1.973}}, "Ta": {"O": {"number": 5.867, "median_distance_angstrom": 1.973}}}, "spectrum": {"note": "Near and below the gap it includes the defect states that so fast a quench leaves.", "photon_energy_ev": [3.9, 4.4, 4.9, 5.4, 5.9, 6.4, 6.9, 7.4, 7.9], "epsilon_2": [0.0, 0.0, 0.058, 0.39, 1.388, 2.784, 3.873, 4.742, 5.132]}, "notes_on_the_results": {"remarks": ["Cell 2 gave no elastic constants. They came out unstable, which this method's noise can cause.", "HSE06's highest filled and lowest empty levels at Γ, which may be a defect's, lie 4.64, 4.60, 4.73, 4.82 eV apart in the cells. It puts the six levels on each side of the gap 1.08 eV further apart, on average, than r²SCAN does.", "Tauc's line is fitted to the cells' mean r²SCAN spectrum of independent electrons, raised by that much, where α is 30,000 to 200,000 cm⁻¹. α first reaches 10,000 cm⁻¹ at 5.00 eV and 100,000 cm⁻¹ at 5.75 eV.", "The cells' own indices are 2.109, 2.084, 2.085, 2.061, and those cells' mean density is 8.688 g/cm³."]}, "run_times": ["melt and quench on the learned potential PET-MAD-S 1.6, 6 runs (101 to 104 atoms): 3,814 to 5,096 s each on 4 vCPUs (Intel Xeon).", "r²SCAN+rVV10 relaxation in VASP, 6 runs (101 to 104 atoms): 381 to 1,982 s each on 16 vCPUs (AMD EPYC, Intel Xeon).", "r²SCAN response to a field in VASP, 4 runs (101 to 104 atoms): 1,697 to 2,745 s each on 16 vCPUs (AMD EPYC, Intel Xeon).", "r²SCAN+rVV10 force constants in VASP, 4 runs (101 to 104 atoms): 551 to 959 s each on 16 vCPUs (AMD EPYC, Intel Xeon).", "r²SCAN+rVV10 elastic constants in VASP, 5 runs (101 to 104 atoms): 888 to 1,680 s each on 16 vCPUs (AMD EPYC, Intel Xeon).", "HSE06 levels in VASP, 4 runs (101 to 104 atoms): 226 to 533 s each on 16 vCPUs (AMD EPYC, Intel Xeon).", "r²SCAN optical spectrum in VASP, 4 runs (101 to 104 atoms): 564 to 952 s each on 16 vCPUs (AMD EPYC, Intel Xeon).", "r²SCAN+rVV10 elastic constants in VASP, with no result: 969 s on 16 vCPUs (Intel Xeon)."]}